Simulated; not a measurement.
{"formula": "ZnSnAs2", "space_group": "I-42d", "property": "sound speeds, the Debye temperature, and rough estimates of the thermal conductivity", "method": {"name": "Christoffel's equation for sound, starting from the crystal as relaxed in r²SCAN+D3", "program": "dft", "run_in": "r²SCAN+D3", "by_quantity": ["Debye temperature, longitudinal speed of sound, transverse speed of sound: r²SCAN+D3, from the elastic constants"], "in_general": "The elastic constants, from strained cells in the ground state's own method, give the speeds and the Debye temperature. Cahill's model gives the conductivity of a glass, and Slack's formula a rough one for the crystal, with no scattering calculated and the anharmonicity guessed from Poisson's ratio. In our test on 51 measured crystals, with r²SCAN's elastic constants, Slack's was typically off by a factor of 2.6, either way. The ground state's own program gives the stresses. Our own scripts fit the elastic constants to them, and apply the published formulas."}, "values": {"longitudinal_sound_speed_of_a_polycrystal_in_km/s": 4.51, "shear_sound_speed_of_a_polycrystal_in_km/s": 2.55, "Debye_mean_of_the_sound_speeds_in_km/s": 2.81, "highest_sound_speed_in_any_direction_in_km/s": 4.81, "lowest_sound_speed_in_any_direction_in_km/s": 2.04, "acoustic_impedance_of_a_polycrystal_in_MRayl": 25.1, "Debye_temperature_from_the_elastic_constants_in_K": 286, "least_lattice_thermal_conductivity_at_300_K_by_Cahill's_model_in_W/(m_K)": 0.59, "lattice_thermal_conductivity_at_300_K_by_Slack's_formula_in_W/(m_K)": 6.1}, "structure": {"cell": {"a": 5.832, "c": 11.705}, "sites": [["Zn", "4a", 0, 0, 0], ["Sn", "4b", 0, 0, 0.5], ["As", "8d", 0.2263, 0.25, 0.125]], "relaxed_in": "r²SCAN+D3", "starting_structure": "a measured one from the Crystallography Open Database"}, "notes_on_the_results": {"notes": ["Sound, from the elastic constants by the DFT code's r²SCAN+D3: in a polycrystal 4.51 km/s lengthwise and 2.55 in shear, from a bulk modulus of 64.9 GPa, a shear modulus of 36.2 GPa and a density of 5.57 g/cm³. Its acoustic impedance is 25.1 MRayl.", "The three waves' speeds in km/s are 4.15, 2.93 and 2.93 along a; 4.20, 2.93 and 2.93 along c. Over all directions they range from 2.04 to 4.81.", "Debye temperature: 286 K, from a mean speed of 2.81 km/s, which is over the single crystal's directions and weights the slowest waves most.", "Cahill's model gives 0.59 W/(m K) at 300 K for the conductivity that its lattice would have as a glass, which is roughly the least that it could have.", "Slack's formula gives 6.1 W/(m K) at 300 K, for 8 atoms in the primitive cell and a Grüneisen parameter of 1.58, which is only guessed from Poisson's ratio, 0.27. No scattering of phonons was calculated."]}, "run_times": {"this_calculation": ["r²SCAN+D3 relaxation in a fixed cell for the elastic constants, 4 runs (8 atoms, 12×12×12 k-mesh): from 1.9 min (5 steps) to 10 min (6 steps) on 16 vCPUs (Intel Xeon), summing to 19 min."]}}